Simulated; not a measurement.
{"formula": "RbPbCoCl5", "space_group": "C2/c", "property": "magnetic ground state among collinear orders", "method": {"name": "r²SCAN+U+rVV10 (U = 2.3 eV on Co)", "program": "dft", "known_error": "On oxides and halides with a U in our tests, it told rightly whether a magnet has a net moment or is an antiferromagnet in 158 of 184, missed measured ordered moments by 0.3 μB on average, and gave an order to 10 of 11 that really have none. Its competing phases and elements may have used any of our builds. Put on one zero, their energies agreed within 0.13 meV per atom in nine of ten, but about one magnetic run in fifty ended in another state."}, "notes": ["The moments are spins alone, and a site's is that within a sphere whose radius is about 0.4 of its atom's shortest bond.", "A label such as Cl2 counts that element's sites, in the structure's order.", "The values with spin–orbit coupling rest on a further run, with no atom moved and the spins started along c. All the others leave it out.", "In our tests on five chlorides and bromides, the gap in r²SCAN with a U was up to 1.5 eV too narrow.", "With spin–orbit coupling a gap in r²SCAN+U+rVV10 is usually too narrow, so it needn't be nearer the real one than the gap without."], "caution": "Some of these results are doubtful; see the notes after them.", "values": {"magnetic_order": "antiferromagnetic", "kind_of_order_is_decided_in_this_method": true, "net_moment_μB_per_formula_unit": 0.0, "site_moments_μB": {"Co": [2.6, -2.6], "Cl2": [0.04, -0.04], "Cl3": [0.04, -0.04]}, "with_spin_orbit": {"sizes_of_spin_moments_μB": {"Co": 2.59}}, "without_it_on_the_same_k_points": {"sizes_of_spin_moments_μB": {"Co": 2.6}}, "list_of_orders": [{"order": "the ground state's order (spins opposed in all of the Co–Co pairs at 5.39 Å and all at 6.70 Å)", "energy_meV_per_magnetic_atom": -0.7}, {"order": "spins opposed in half of the Co–Co pairs at 5.39 Å and none at 6.70 Å", "energy_meV_per_magnetic_atom": -0.7}, {"order": "spins opposed in none of the Co–Co pairs at 5.39 Å and all at 6.70 Å", "energy_meV_per_magnetic_atom": -0.6}, {"order": "spins opposed in all of the Co–Co pairs at 5.39 Å and half at 6.70 Å", "energy_meV_per_magnetic_atom": -0.5}, {"order": "parallel spins", "energy_meV_per_magnetic_atom": 0}]}, "structure": {"cell": {"a": 9.009, "b": 12.363, "c": 9.739, "beta": 113.53}, "sites": [["Rb", "4e", 0, 0.3589, 0.25], ["Pb", "4a", 0, 0, 0], ["Co", "4e", 0, 0.6858, 0.25], ["Cl", "4e", 0, 0.1057, 0.25], ["Cl", "8f", 0.124, 0.211, 0.6333], ["Cl", "8f", 0.1703, 0.4216, 0.9403]], "relaxed_in": "r²SCAN+U+rVV10 (U = 2.3 eV on Co)", "starting_structure": "a calculated one from the Alexandria database"}, "ground_state": {"method": "r²SCAN+U+rVV10", "program": "dft", "energy_above_hull_meV_per_atom": 69}, "notes_on_the_results": {"notes": ["By their coarse meshes of k-points, the list's energies can be several meV off.", "The lowest orders that were compared lie within 1 meV per magnetic atom of each other, so in this method the crystal would order only below about 10 K, if at all, unless other pairs of spins couple more strongly.", "Spins are opposed in all of the Co–Co pairs at 5.39 Å and in all at 6.70 Å. The spins form alternating (001) layers, 4.5 Å apart.", "This is the lowest state found from ten collinear starts. The list's distances and energies, per Co, are from rougher runs with fewer k-points, on the structure relaxed from parallel spins. With the full k-points, and relaxed only where that promised a gain, this state lies 0.7 meV per Co below parallel spins. Relaxing this order promised next to no gain, so its structure is the one to which the parallel start relaxed. The list leaves out further states, from −0.4 up.", "The electrons with a U may settle in several states, and this is the lowest that a search found in this cell."]}}